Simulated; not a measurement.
{"formula": "NiFe(PO4)2", "space_group": "R3", "property": "surface energy and work function", "of": {"face": "(1 0 -1 1)", "terminations": ["O, with O at 0.78 Å, PO (out of PO2) at 1.16 Å and O at 1.68 Å beneath it as cut", "O (out of PO2), with Ni at 0.77 Å, O at 0.96 Å and PO at 1.39 Å beneath it as cut"]}, "method": {"name": "r²SCAN on a slab", "program": "dft", "known_error": "In our r²SCAN tests on four faces of Fe and Ni, work functions were 0.25 to 1.0 eV too low, and Fe's mean surface energy matched measurement; other magnets' are untested."}, "notes": ["The slab was started in the crystal's magnetic order, and no other was tried at the face.", "The surface stress is rough: in our test on one face of a metal, it went from 0.8 to 1.9 N/m with the mesh and the thickness.", "The moments are sizes, for each element's outermost atoms, however deep those lie. Each is within a sphere whose radius is about 0.4 of its atom's shortest bond, so a change in that bond at the face changes the value by that alone.", "The cut isn't flat, but goes round some atoms.", "The cut breaks 9.9 Ni–O (1.86 to 2.11 Å) and 5.0 Fe–O (1.86 to 2.02 Å) bonds per nm², for the two new faces together.", "The slab's two sides differ, so its energy and stress are their means, and any pair of numbers is in the order of the terminations.", "In r²SCAN+U (U = 2.4 eV on Ni and 2.5 eV on Fe) the crystal has a gap of 0.30 eV. Here it's relaxed and cut without the U, which our slabs keep only for closed shells, or for magnets with a clear gap. The slab's d or f electrons may still have settled in other orbitals than the crystal's, which isn't checked directly.", "The slab's atoms weren't shaken in DFT, so any distortion that orders the orbitals at the face may have been missed. In our tests with a U on six faces whose ions have a choice of orbitals, shaking lowered two surface energies, by 12 and 23%.", "The slab is bare and stoichiometric. A learned potential (PET-OMat) chose its cut and starting positions, from which r²SCAN relaxed it, with its middle held. A reconstruction may have been missed, and no other thickness was tried.", "The remaining notes are on the crystal's structure and ground state.", "Without a U, r²SCAN can turn an insulating oxide or halide with moments into a metal.", "r²SCAN can give a metal moments that are too large, or that the real one lacks, and can choose the wrong order."], "caution": "Some of these results are doubtful; see the notes after them.", "structure": {"cell": {"a": 8.447, "c": 20.171}, "sites": [["Ni", "3a", 0, 0, 0], ["Ni", "3a", 0, 0, 0.1408], ["Ni", "3a", 0, 0, 0.5015], ["Fe", "3a", 0, 0, 0.3574], ["Fe", "3a", 0, 0, 0.6444], ["Fe", "3a", 0, 0, 0.8588], ["P", "9b", 0.0021, 0.7036, 0.7528], ["P", "9b", 0.0422, 0.3778, 0.9157], ["O", "9b", 0.0327, 0.1911, 0.9262], ["O", "9b", 0.0167, 0.1998, 0.3118], ["O", "9b", 0.003, 0.8283, 0.4268], ["O", "9b", 0.0002, 0.8017, 0.8152], ["O", "9b", 0.1354, 0.6678, 0.3568], ["O", "9b", 0.1337, 0.4795, 0.8519], ["O", "9b", 0.1812, 0.694, 0.7436], ["O", "9b", 0.1636, 0.4886, 0.2412]], "relaxed_in": "r²SCAN", "starting_structure": "a calculated one from the Alexandria database", "slab": {"atoms": 72, "thickness_A": 13.8, "surface_cell": {"a": 8.31, "b": 8.31, "gamma": 118.9}}}, "values": {"mean_surface_energy_J_per_m2": 1.09, "work_function_eV": [8.06, 7.3], "mean_tensile_surface_stress_averaged_over_directions_N_per_m": 0.8, "outer_atoms_move_out_from_slab_middle_A": [{"O": 0.31}, {"O": -0.23}], "moment_within_spheres_of_topmost_atoms_μB": [{"Fe": 3.66, "Ni": 1.66}, {"Fe": 3.73, "Ni": 1.57}], "their_moment_within_spheres_in_the_crystal_μB": [{"Fe": 3.6, "Ni": 1.69}, {"Fe": 3.72, "Ni": 0.47}]}, "ground_state": {"method": "r²SCAN", "program": "dft", "energy_above_hull_meV_per_atom": 70, "magnetic_order": "ferromagnetic", "kind_of_order_is_decided_in_this_method": false}, "notes_on_the_results": {"notes": ["Relaxing moves O atoms by up to 1.2 Å, so the values are of a face that has rearranged, and may no longer end as it was cut.", "Another cut of this face, which the learned potential puts about as low or lower, wasn't calculated to the end or failed a check.", "The remaining notes are on the crystal's structure and ground state.", "The magnetic order is undecided, since the lowest states are too close to rank with confidence.", "The Ni and Fe ions lie on a symmetry axis and, by a rough count from the net moment, may have their d level partly filled, and no run started from a Jahn–Teller distortion that alternates from ion to ion. So r²SCAN could have missed a gap that needs such a distortion, or an order of the orbitals or charges.", "The ground state's Fermi level lies about 0.6 eV below a gap of about 0.4 eV, with 3 holes between them for every 36 atoms."]}, "run_times": {"this_property": ["The learned potential PET-OMat, first guess at the structure, which DFT may not use (36 atoms): 14 s on 4 vCPUs (AMD EPYC).", "The learned potential PET-OMat, screening and relaxations of candidate slabs, 4 runs: from 2.9 min (at most 96 atoms, 1 face) to 18 min (at most 182 atoms, 12 faces) on 16 vCPUs (AMD EPYC), summing to 29 min.", "r²SCAN relaxation in a fixed cell, 5 runs (spin-polarised, cell with vacuum): from 10 min (72 atoms, 25 k-points, 8 steps) to 57 min (144 atoms, 12 k-points, 21 steps) on 16 vCPUs (Intel Xeon), summing to 2.0 h.", "r²SCAN single point, 8 runs (spin-polarised): from 7.0 min (36 atoms, 490 k-points) to 28 min (144 atoms, 20 k-points, cell with vacuum) on 16 vCPUs (Intel Xeon), summing to 1.7 h.", "r²SCAN single point with band energies (72 atoms, 49 k-points, bands at 20 k-points, spin-polarised, cell with vacuum): 9.5 min on 16 vCPUs (Intel Xeon).", "Together these used 70 vCPU-hours.", "These runs were for 5 cuts of its faces together."]}}